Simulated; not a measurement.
{"material": "ZrBi on ZnO(0001)", "family": "contacts to zinc oxide and gallium oxide", "design": {"semiconductor": "ZnO", "face": "(0001)", "contact": "ZrBi"}, "name": "ZrBi on ZnO(0001)", "semiconductor": "ZnO", "semiconductor_face": "(0001)", "contact": "ZrBi", "contact_structure": "relaxed from COD 8100032", "contact_space_group": "Cmcm", "spin": "none, so any magnetic order is left out", "terminating_element": null, "segregated_element": null, "method": "Periodic cells of alternating semiconductor and contact, each with two interfaces and its own orientation of the contact, which takes the strain. The learned potential PET-MAD chose each cell's endings and arrangement. Our DFT code then relaxed all but the semiconductor's middle in r²SCAN (PAW, 480 eV). A barrier joins r²SCAN's Fermi level to the bulk's HSE06 band edges through the electrostatic potential in that middle, with spin–orbit coupling in the valence edge. It is the named face's, and the interface energy is the mean of that face's and the opposite one's. The interface energy is against the bulk semiconductor and the strained contact, whose strain energy is the learned potential's, at the chemical potentials given, which are in the middle of any range that is left free, and against the pure element for any added atoms. That with no reservoir has each cell at the potentials that favour it least, of those that the two crystals allow. A relaxation has settled once its forces are under 0.12 eV/Å and the next step promises under 0.03 eV, or once they are under 0.35 eV/Å and two steps have gained under 0.03 eV.", "check_against_measurements": {"summary": "This method failed its comparison with measurements on such contacts. Against published electron barriers of 28 contacts on ZnO and β-Ga₂O₃, it was 0.57 eV off (root mean square), and 0.28 eV too low on average. The difference between two contacts was 0.75 eV off, which is worse than the 0.25 eV of predicting none, as it makes barriers vary with the metal far more than measured ones do. Compounds and interface energies are unchecked. That comparison came before the search was made to favour stoichiometric faces, and a rerun of most of its cases was still worse than predicting none. The calculated gaps of ZnO and β-Ga₂O₃ are only 2.50 and 4.19 eV, against a measured 3.35 (as quoted in Allen's thesis, University of Canterbury, 2008) and 4.88 (as quoted by Mock et al., Physical Review B 96, 245205, 2017), so hole barriers are probably too low. So these values are this method's, and aren't known to be a real contact's.", "properties": {}}, "notes": ["on this polar face the barrier is rough, as the potential's slope in the semiconductor's middle is followed in a straight line to the face", "every interface is clean and at 0 K; the search lets the outer 3 to 4 Å of each crystal mix, which for a reactive metal can take up most or all of the contact, as that may be only 11 Å thick", "the search is short and can miss the lowest arrangement, and the barriers have no image lowering or band bending", "the k-mesh is shifted to leave out the zone's centre, so states at a band's very edge aren't sampled; a negative barrier means that the Fermi level lies in the band, and its size is rough", "VASP supplied the band edges' small steps from the k-mesh to the true extrema, and the spin–orbit shift", "in choosing the cells, any more or less O than a stoichiometric face has was priced at whichever end of the semiconductor's range of chemical potentials favours it least", "the search could add or remove outer atoms, so the element that meets the contact needn't be the one that usually ends this face"], "caution": "Some of these results are doubtful; see the notes after them.", "electron_barrier_eV": -0.97, "hole_barrier_eV": 3.47, "hse06_band_gap_eV": 2.5, "interface_energy_J_per_m2": -2.69, "interface_energy_with_no_reservoir_J_per_m2": -0.68, "values_are": "means over the cells", "cells_without_a_result": 0, "barrier_standard_error_eV": 0.27, "barrier_standard_error_is": "from the 0.27 eV by which such a contact's cells usually scatter", "chemical_potentials_against_the_elements_eV": {"Zn": -1.64, "O": -1.64, "Zr": -0.48, "Bi": -0.48}, "cells": [{"contact_face": "(001)", "contact_strains_percent": [6.0, -5.1], "area_angstrom2": 63.6, "formula": "Bi27O71Zn63Zr33", "electron_barrier_eV": -0.97, "hole_barrier_eV": 3.47, "interface_energy_J_per_m2": -2.69, "rough_electron_barrier_at_the_opposite_face_eV": 0.05, "depth_of_the_deepest_atom_whose_bonding_differs_from_the_bulks_angstrom": 5.5, "k_mesh": [6, 2, 1], "largest_force_eV_per_angstrom": 0.068, "relaxation_settled": true, "thickest_mixed_layer_angstrom": 3.1, "contact_atoms": 60, "contact_atoms_over_3.6_angstrom_from_the_semiconductors": 38, "structure_from_the_learned_potential": {"lattice_angstrom": [[0.0, 5.61, 0.0], [-11.336, -2.805, 0.0], [-2.908, -1.738, 48.875]], "species": ["Zr", "Zr", "Zr", "Bi", "Bi", "Bi", "Bi", "Bi", "Bi", "Zr", "Zr", "Zr", "O", "O", "O", "Zr", "Zn", "O", "O", "O", "O", "Zn", "Zr", "Zn", "Zn", "Zn", "Zn", "Zn", "O", "O", "O", "O", "O", "O", "O", "Zn", "Zn", "Zn", "Zn", "Zn", "Zn", "Zn", "O", "O", "O", "O", "O", "O", "O", "Zn", "Zn", "Zn", "Zn", "Zn", "Zn", "Zn", "O", "O", "O", "O", "O", "O", "O", "Zn", "Zn", "Zn", "Zn", "Zn", "Zn", "Zn", "O", "O", "O", "O", "O", "O", "O", "Zn", "Zn", "Zn", "Zn", "Zn", "Zn", "Zn", "O", "O", "O", "O", "O", "O", "O", "Zn", "Zn", "Zn", "Zn", "Zn", "Zn", "Zn", "O", "O", "O", "O", "O", "O", "O", "Zn", "Zn", "Zn", "Zn", "Zn", "Zn", "Zn", "Zn", "Zn", "Zn", "Zn", "Zn", "O", "O", "Zn", "O", "O", "O", "O", "Zn", "O", "Zn", "Zn", "Zn", "Zn", "Zn", "O", "O", "O", "O", "Zn", "O", "O", "O", "Zn", "Zr", "O", "Zr", "O", "O", "O", "O", "O", "Zr", "Zr", "O", "Zr", "Zr", "Zr", "O", "Bi", "Bi", "Bi", "Zr", "Zr", "Zr", "Bi", "Bi", "Bi", "Bi", "Bi", "Bi", "Zr", "Zr", "Zr", "Zr", "Zr", "Zr", "Bi", "Bi", "Bi", "Zr", "Zr", "Zr", "Bi", "Bi", "Bi", "Bi", "Bi", "Bi", "Zr", "Zr", "Zr", "Bi", "Bi", "Bi", "Zr", "Zr", "Zr"], "cartesian_positions_angstrom": [[-9.367, 2.611, -16.575], [-5.495, 3.559, -16.513], [-1.792, 4.496, -16.51], [-10.46, -0.069, -15.886], [-2.906, 1.776, -15.793], [-6.583, 0.869, -15.703], [-7.743, 3.674, -14.31], [-0.23, 5.554, -14.19], [-3.992, 4.627, -14.127], [-1.162, 2.754, -13.364], [-8.652, 0.933, -13.213], [-4.746, 1.795, -12.873], [-10.438, -0.062, -12.711], [-2.744, 1.958, -12.534], [-6.647, 0.891, -12.255], [-9.952, -1.905, -11.909], [-7.224, -1.009, -11.723], [-8.859, 1.978, -11.37], [-5.707, 3.401, -11.28], [-4.402, 0.995, -10.859], [-2.686, 3.92, -10.61], [-6.788, 1.862, -10.457], [-4.42, -0.909, -10.37], [-2.561, 1.867, -10.245], [-1.162, 5.064, -10.114], [-10.259, 1.341, -10.032], [-0.041, 1.768, -9.772], [-8.75, -0.881, -9.775], [-6.528, 1.854, -8.496], [-4.828, -0.921, -8.368], [-3.241, 1.917, -8.25], [-9.688, 1.799, -8.111], [-1.583, 4.734, -8.098], [-8.087, -0.945, -7.997], [-0.035, 1.863, -7.825], [-4.9, 2.749, -7.658], [-6.449, 0.047, -7.599], [-8.07, 2.736, -7.539], [-1.693, 2.88, -7.466], [-3.167, 0.097, -7.514], [-11.281, 2.752, -7.395], [-9.729, 0.003, -7.319], [-9.693, -0.003, -5.399], [-6.444, 0.014, -5.636], [-8.058, 2.79, -5.575], [-3.269, 0.015, -5.572], [-4.889, 2.811, -5.68], [0.011, -0.012, -5.45], [-1.669, 2.823, -5.499], [-0.039, 1.882, -4.892], [-8.041, -0.951, -4.906], [-9.68, 1.893, -4.87], [-4.863, -0.957, -4.918], [-6.454, 1.856, -4.902], [-1.644, 4.693, -4.886], [-3.288, 1.884, -4.902], [0.0, 1.87, -2.929], [-8.097, -0.935, -2.929], [-9.716, 1.87, -2.929], [-4.858, -0.935, -2.929], [-6.478, 1.87, -2.929], [-1.619, 4.675, -2.929], [-3.239, 1.87, -2.929], [-9.716, 0.0, -2.296], [-6.478, 0.0, -2.296], [-8.097, 2.805, -2.296], [-3.239, 0.0, -2.296], [-4.858, 2.805, -2.296], [0.0, 0.0, -2.296], [-1.619, 2.805, -2.296], [-9.716, 0.0, -0.316], [-6.478, 0.0, -0.316], [-8.097, 2.805, -0.316], [-3.239, 0.0, -0.316], [-4.858, 2.805, -0.316], [0.0, 0.0, -0.316], [-1.619, 2.805, -0.316], [0.0, 1.87, 0.316], [-8.097, -0.935, 0.316], [-9.716, 1.87, 0.316], [-4.858, -0.935, 0.316], [-6.478, 1.87, 0.316], [-1.619, 4.675, 0.316], [-3.239, 1.87, 0.316], [0.0, 1.87, 2.296], [-8.097, -0.935, 2.296], [-9.716, 1.87, 2.296], [-4.858, -0.935, 2.296], [-6.478, 1.87, 2.296], [-1.619, 4.675, 2.296], [-3.239, 1.87, 2.296], [-9.716, 0.0, 2.929], [-6.478, 0.0, 2.929], [-8.097, 2.805, 2.929], [-3.239, 0.0, 2.929], [-4.858, 2.805, 2.929], [0.0, 0.0, 2.929], [-1.619, 2.805, 2.929], [-9.721, -0.01, 5.015], [-6.48, 0.088, 4.973], [-8.084, 2.872, 4.914], [-3.261, -0.068, 4.871], [-4.841, 2.784, 4.891], [-0.03, -0.046, 5.137], [-1.636, 2.778, 4.909], [-0.038, 1.874, 5.457], [-8.029, -0.891, 5.626], [-9.634, 1.879, 5.424], [-4.915, -0.963, 5.355], [-6.428, 1.954, 5.824], [-1.721, 4.61, 5.522], [-3.296, 1.778, 5.685], [-11.523, 2.626, 7.762], [-2.178, 2.542, 7.719], [-7.93, 2.721, 7.785], [-3.752, 0.276, 7.787], [-5.371, 2.778, 8.06], [-8.214, -0.895, 7.666], [-1.943, 4.564, 7.972], [-9.924, -0.098, 7.987], [-0.283, 1.764, 8.127], [-9.753, 1.858, 8.175], [-5.146, -0.886, 8.582], [-3.722, 2.009, 8.871], [-6.878, 0.112, 8.733], [-6.827, 2.014, 9.273], [-1.995, 4.541, 9.969], [-0.275, 1.507, 10.176], [-9.634, 1.813, 10.245], [-3.521, 1.959, 10.744], [-5.236, -1.104, 10.598], [-6.942, -0.207, 10.831], [-10.176, -0.082, 10.825], [-11.534, 2.415, 10.552], [-1.692, 2.736, 10.93], [-6.684, 1.755, 11.218], [-3.46, -0.112, 10.972], [-8.473, 2.648, 11.595], [-4.98, 2.876, 11.675], [-8.554, -0.949, 11.563], [-0.339, 3.628, 12.308], [-1.434, 5.062, 13.035], [-3.303, -0.011, 13.007], [-9.948, 1.161, 13.317], [-6.592, 1.714, 13.446], [-5.252, -0.517, 13.588], [-8.907, -1.199, 13.572], [-3.255, 1.858, 13.649], [-8.507, 2.464, 13.775], [-4.958, 3.039, 13.873], [-0.585, 2.436, 13.973], [-10.042, -0.189, 15.02], [-6.17, 0.524, 15.232], [-1.968, 1.784, 15.413], [-8.242, 0.851, 15.476], [-3.129, 4.565, 15.912], [-10.898, 2.696, 15.968], [-6.925, 3.518, 16.152], [-8.569, 1.732, 17.694], [-0.899, 3.76, 17.837], [-4.603, 2.777, 17.762], [-9.671, -0.941, 18.419], [-2.065, 1.056, 18.497], [-5.798, 0.1, 18.475], [-6.823, 2.909, 20.025], [-10.543, 1.924, 20.121], [-3.019, 3.871, 20.108], [-7.945, 0.204, 20.837], [-0.4, 2.051, 20.858], [-4.194, 1.176, 20.888], [-6.845, 2.479, 22.931], [-10.608, 1.551, 22.987], [-3.067, 3.426, 22.97], [-9.466, -1.338, 22.916], [-1.919, 0.538, 22.943], [-5.709, -0.411, 22.922], [-7.975, 0.204, 24.988], [-0.392, 2.088, 24.985], [-4.203, 1.145, 24.977], [-6.814, 2.892, 25.83], [-10.577, 1.973, 25.862], [-3.028, 3.832, 25.852], [-9.598, -0.876, 27.361], [-2.042, 0.991, 27.284], [-5.826, 0.044, 27.322], [-8.43, 1.812, 28.191], [-0.874, 3.686, 28.187], [-4.663, 2.732, 28.173], [-6.919, 3.349, 30.257], [-10.686, 2.414, 30.274], [-3.162, 4.274, 30.247], [-9.535, -0.475, 30.267], [-1.99, 1.382, 30.14], [-5.766, 0.457, 30.208]]}, "structure_relaxed_in_r2scan": {"lattice_angstrom": [[0.0, 5.61, 0.0], [-11.336, -2.805, 0.0], [-2.746, -1.67, 49.003]], "species": ["Zr", "Zr", "Zr", "Bi", "Bi", "Bi", "Bi", "Bi", "Bi", "Zr", "Zr", "Zr", "O", "O", "O", "Zr", "Zn", "O", "O", "O", "O", "Zn", "Zr", "Zn", "Zn", "Zn", "Zn", "Zn", "O", "O", "O", "O", "O", "O", "O", "Zn", "Zn", "Zn", "Zn", "Zn", "Zn", "Zn", "O", "O", "O", "O", "O", "O", "O", "Zn", "Zn", "Zn", "Zn", "Zn", "Zn", "Zn", "O", "O", "O", "O", "O", "O", "O", "Zn", "Zn", "Zn", "Zn", "Zn", "Zn", "Zn", "O", "O", "O", "O", "O", "O", "O", "Zn", "Zn", "Zn", "Zn", "Zn", "Zn", "Zn", "O", "O", "O", "O", "O", "O", "O", "Zn", "Zn", "Zn", "Zn", "Zn", "Zn", "Zn", "O", "O", "O", "O", "O", "O", "O", "Zn", "Zn", "Zn", "Zn", "Zn", "Zn", "Zn", "Zn", "Zn", "Zn", "Zn", "Zn", "O", "O", "Zn", "O", "O", "O", "O", "Zn", "O", "Zn", "Zn", "Zn", "Zn", "Zn", "O", "O", "O", "O", "Zn", "O", "O", "O", "Zn", "Zr", "O", "Zr", "O", "O", "O", "O", "O", "Zr", "Zr", "O", "Zr", "Zr", "Zr", "O", "Bi", "Bi", "Bi", "Zr", "Zr", "Zr", "Bi", "Bi", "Bi", "Bi", "Bi", "Bi", "Zr", "Zr", "Zr", "Zr", "Zr", "Zr", "Bi", "Bi", "Bi", "Zr", "Zr", "Zr", "Bi", "Bi", "Bi", "Bi", "Bi", "Bi", "Zr", "Zr", "Zr", "Bi", "Bi", "Bi", "Zr", "Zr", "Zr"], "cartesian_positions_angstrom": [[-9.49, 2.587, -16.633], [-5.623, 3.494, -16.582], [-1.9, 4.41, -16.585], [-10.483, -0.084, -15.89], [-3.008, 1.71, -15.819], [-6.653, 0.815, -15.736], [-7.917, 3.651, -14.321], [-0.413, 5.593, -14.285], [-4.114, 4.561, -14.189], [-1.263, 2.791, -13.44], [-8.734, 0.911, -13.206], [-4.765, 1.762, -12.944], [-10.594, -0.065, -12.694], [-2.791, 1.929, -12.488], [-6.734, 0.871, -12.294], [-10.085, -1.95, -11.984], [-7.242, -1.098, -11.785], [-9.051, 1.955, -11.454], [-5.662, 3.363, -11.356], [-4.519, 0.952, -10.877], [-2.673, 3.936, -10.62], [-6.476, 1.7, -10.442], [-4.429, -0.96, -10.373], [-2.531, 1.883, -10.337], [-1.191, 5.144, -10.075], [-10.313, 1.388, -10.016], [-0.036, 1.807, -9.755], [-8.751, -0.889, -9.856], [-6.498, 1.833, -8.488], [-4.827, -0.942, -8.372], [-3.239, 1.912, -8.292], [-9.688, 1.805, -8.122], [-1.598, 4.748, -8.075], [-8.105, -0.946, -8.057], [-0.027, 1.869, -7.8], [-4.881, 2.74, -7.638], [-6.458, 0.021, -7.604], [-8.059, 2.737, -7.578], [-1.698, 2.875, -7.491], [-3.18, 0.109, -7.517], [-11.279, 2.751, -7.389], [-9.715, 0.007, -7.326], [-9.69, -0.005, -5.401], [-6.45, 0.007, -5.637], [-8.058, 2.788, -5.599], [-3.27, 0.018, -5.567], [-4.887, 2.811, -5.666], [0.013, -0.017, -5.44], [-1.67, 2.822, -5.511], [-0.038, 1.884, -4.901], [-8.044, -0.96, -4.91], [-9.672, 1.892, -4.876], [-4.864, -0.952, -4.921], [-6.461, 1.855, -4.91], [-1.645, 4.689, -4.894], [-3.284, 1.887, -4.904], [0.0, 1.87, -2.929], [-8.097, -0.935, -2.929], [-9.716, 1.87, -2.929], [-4.858, -0.935, -2.929], [-6.478, 1.87, -2.929], [-1.619, 4.675, -2.929], [-3.239, 1.87, -2.929], [-9.716, 0.0, -2.296], [-6.478, 0.0, -2.296], [-8.097, 2.805, -2.296], [-3.239, 0.0, -2.296], [-4.858, 2.805, -2.296], [0.0, 0.0, -2.296], [-1.619, 2.805, -2.296], [-9.716, 0.0, -0.316], [-6.478, 0.0, -0.316], [-8.097, 2.805, -0.316], [-3.239, 0.0, -0.316], [-4.858, 2.805, -0.316], [0.0, 0.0, -0.316], [-1.619, 2.805, -0.316], [0.0, 1.87, 0.316], [-8.097, -0.935, 0.316], [-9.716, 1.87, 0.316], [-4.858, -0.935, 0.316], [-6.478, 1.87, 0.316], [-1.619, 4.675, 0.316], [-3.239, 1.87, 0.316], [0.0, 1.87, 2.296], [-8.097, -0.935, 2.296], [-9.716, 1.87, 2.296], [-4.858, -0.935, 2.296], [-6.478, 1.87, 2.296], [-1.619, 4.675, 2.296], [-3.239, 1.87, 2.296], [-9.716, 0.0, 2.929], [-6.478, 0.0, 2.929], [-8.097, 2.805, 2.929], [-3.239, 0.0, 2.929], [-4.858, 2.805, 2.929], [0.0, 0.0, 2.929], [-1.619, 2.805, 2.929], [-9.672, -0.017, 4.927], [-6.483, 0.071, 4.986], [-8.16, 2.801, 4.947], [-3.26, -0.061, 4.916], [-4.804, 2.749, 4.901], [-0.062, 0.059, 4.89], [-1.648, 2.828, 4.923], [-0.002, 1.932, 5.328], [-8.044, -0.947, 5.639], [-9.784, 1.865, 5.654], [-4.922, -0.987, 5.267], [-6.47, 1.98, 5.829], [-1.628, 4.678, 5.496], [-3.242, 1.784, 5.758], [-11.228, 2.504, 7.755], [-1.959, 2.52, 7.85], [-7.884, 2.781, 7.996], [-3.487, 0.193, 7.967], [-5.226, 2.75, 8.047], [-8.193, -0.851, 7.694], [-1.811, 4.557, 8.193], [-9.917, 0.126, 7.817], [-0.116, 1.682, 8.264], [-9.508, 1.887, 8.694], [-5.022, -0.907, 8.616], [-3.567, 1.976, 8.904], [-6.808, 0.075, 8.778], [-6.599, 1.981, 9.284], [-1.796, 4.554, 10.148], [-0.057, 1.464, 10.25], [-9.554, 1.732, 10.591], [-3.38, 1.945, 10.797], [-5.095, -1.124, 10.642], [-6.838, -0.249, 10.872], [-10.075, -0.164, 11.135], [-11.429, 2.42, 10.893], [-1.558, 2.701, 11.019], [-6.539, 1.724, 11.239], [-3.348, -0.114, 11.12], [-8.267, 2.576, 11.786], [-4.878, 2.836, 11.734], [-8.399, -1.001, 11.741], [-0.28, 3.514, 12.498], [-1.393, 4.93, 13.276], [-3.184, 0.022, 13.174], [-9.883, 1.136, 13.526], [-6.442, 1.636, 13.605], [-5.093, -0.632, 13.679], [-8.812, -1.281, 13.718], [-3.052, 1.948, 13.6], [-8.375, 2.382, 13.922], [-4.84, 2.956, 13.948], [-0.433, 2.292, 14.137], [-9.898, -0.261, 15.148], [-6.013, 0.44, 15.355], [-1.836, 1.661, 15.538], [-8.118, 0.802, 15.586], [-3.055, 4.438, 16.03], [-10.784, 2.668, 16.152], [-6.809, 3.473, 16.277], [-8.463, 1.751, 17.842], [-0.842, 3.723, 17.932], [-4.551, 2.726, 17.923], [-9.54, -0.917, 18.586], [-1.969, 1.039, 18.637], [-5.669, 0.042, 18.61], [-6.751, 2.917, 20.167], [-10.475, 1.958, 20.219], [-2.956, 3.895, 20.214], [-7.876, 0.227, 20.972], [-0.308, 2.09, 20.983], [-4.104, 1.212, 21.007], [-6.783, 2.581, 23.068], [-10.542, 1.648, 23.109], [-3.01, 3.519, 23.088], [-9.42, -1.242, 23.04], [-1.868, 0.631, 23.057], [-5.657, -0.306, 23.041], [-7.899, 0.255, 25.12], [-0.326, 2.128, 25.108], [-4.126, 1.196, 25.108], [-6.748, 2.929, 25.96], [-10.518, 1.995, 25.983], [-2.967, 3.867, 25.968], [-9.519, -0.887, 27.445], [-1.963, 0.985, 27.388], [-5.75, 0.045, 27.421], [-8.362, 1.783, 28.284], [-0.81, 3.658, 28.282], [-4.59, 2.712, 28.26], [-6.83, 3.279, 30.332], [-10.608, 2.35, 30.343], [-3.082, 4.218, 30.322], [-9.467, -0.55, 30.339], [-1.942, 1.323, 30.245], [-5.664, 0.388, 30.307]]}}], "notes_on_the_results": {"notes": ["in cell 1 one or more of the contact's atoms have at least four O neighbours, as in their oxide, which the mixed layer's thickness can miss; the barrier is that of this reacted interface", "in cell 1 the two interfaces together hold much more O than the semiconductor's formula gives, as the search could add and remove atoms; a real contact with less O to draw on could have another barrier", "at electron barriers under 0.37 eV the Fermi level is inside r²SCAN's own conduction band, whose electrons may hold the barrier up", "in its cell the two crystals have mixed, so the interface isn't abrupt: the barrier there is that of the mixed layer found, and not of the contact's own crystal and face, and the interface energy includes the heat of that reaction, as far as this thin cell and short search let it go", "the search could add or remove atoms at the chemical potentials given, as if from a reservoir, and the interface energy includes what that gained; had the two crystals been their only source, with pure elements left over, the same cells would give −0.68 J/m², or less if those elements reacted in turn"]}, "run_times": ["structure search with the learned potential PET-MAD (194 atoms): 1,129 s on 16 vCPUs (AMD EPYC).", "r²SCAN relaxation in our DFT code (194 atoms): 1,869 s on 16 vCPUs (AMD EPYC).", "r²SCAN single point in our DFT code (194 atoms): 573 s on 60 vCPUs (AMD EPYC)."]}